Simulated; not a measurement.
{"formula": "LaIr3Sn2", "space_group": "P6/mmm", "property": "orbital make-up of the electronic states", "method": {"name": "r²SCAN, with Löwdin's projections of the states", "program": "our DFT code", "known_error": "In our tests on 61 crystals, our DFT code and VASP agreed within 0.05 eV on a centre and 1 point on a share nine times in ten, but another choice of orbitals often changes a share by 10 to 60% of itself, and typically moves a centre by 0.1 eV, or by 0.3 for an early metal's d and 0.7 for a metal's p."}, "notes": ["Our DFT code projects the states on free atoms' orbitals, made orthogonal by Löwdin's method, and our own script averages over energy, so counts and shares are approximate.", "A shell's centre is the mean energy of the middle 80% of its filled states, over all its element's atoms, and its marks are the means around their 10% and 90% points. Its count includes its share of the bonds, so a formally empty shell has one too.", "Energies are from the Fermi level, and states are counted down to −12 eV, or −17 for La 5d, Sn 5s and Sn 5p. A shell may have gaps between its marks, so its centre is a mean and needn't be a level. Weight in a distant band can pull a mark far out, and the centre too.", "Densities of states are of both spins, and are converged to about 5%, except beside narrow peaks and in dips. Those at the Fermi level are averaged over about 0.1 eV, so beside a steep edge they take in its tail.", "The rest of the states lies in shells that aren't named, such as most elements' outer s, or in no orbital, as between the atoms. Most metals' empty p shells aren't projected on, so their neighbours' counts and shares take in part of that weight.", "The d shell of La is wide enough to take in part of the neighbours' states, so its weight in the filled states and at the Fermi level can be too high.", "The f shell of La is empty in the free atom, so its count is mixed in from other states, and its weight in the filled states and at the Fermi level depends much on the projection.", "These states are calculated without spin–orbit coupling, which would split Ir 5d and Sn 5p."], "values": {"filled_shells": {"La 5d": {"electrons_per_atom": 2.0, "centre_eV": -2.67, "lower_mark_eV": -7.2, "upper_mark_eV": -0.5}, "La 4f": {"electrons_per_atom": 0.2, "centre_eV": -1.78, "lower_mark_eV": -4.5, "upper_mark_eV": -0.3}, "Ir 5d": {"electrons_per_atom": 8.1, "centre_eV": -2.59, "lower_mark_eV": -4.9, "upper_mark_eV": -0.9}, "Sn 5s": {"electrons_per_atom": 1.3, "centre_eV": -8.6, "lower_mark_eV": -10.4, "upper_mark_eV": -3.9}, "Sn 5p": {"electrons_per_atom": 2.6, "centre_eV": -4.08, "lower_mark_eV": -6.9, "upper_mark_eV": -1.0}}, "states_at_the_fermi_level_per_eV_per_atom": 0.46, "mean_states_per_eV_per_atom_in_ranges_from_the_fermi_level": {"−1.5 to 0 eV": 0.96, "−0.3 to 0 eV": 0.57, "0 to 0.3 eV": 0.27, "0 to 1.5 eV": 0.46}, "shares_at_the_fermi_level_percent": {"Ir 5d": 45, "Sn 5p": 19, "La 5d": 17, "Sn 5s": 4, "La 4f": 2, "the rest": 12}, "states_at_the_fermi_level_per_eV_per_atom_of_its_element": {"La 5d": 0.46, "La 4f": 0.06, "Ir 5d": 0.42, "Sn 5s": 0.06, "Sn 5p": 0.27}}, "structure": {"cell": {"a": 5.83, "c": 4.112}, "sites": [["La", "1a", 0, 0, 0], ["Ir", "3g", 0.5, 0, 0.5], ["Sn", "2c", "1/3", "2/3", 0]], "relaxed_in": "r²SCAN", "starting_structure": "a calculated one from the Alexandria database"}, "ground_state": {"method": "r²SCAN", "program": "our DFT code", "energy_above_hull_meV_per_atom": 75, "magnetic_order": "none"}, "notes_on_the_results": {"notes": ["Within 1.5 eV of the Fermi level the density of states, per eV and atom and averaged over about 0.1 eV, is highest (1.73) at −1.35 eV. Within 1.5 eV of the Fermi level it is lowest (0.26) at +0.20 eV."]}, "run_times": {"this_property": ["Our DFT code, r²SCAN single point with density of states (6 atoms, 441 k-points, 2,704-point k-mesh for the density of states): 39 s on 4 vCPUs (Intel Xeon)."]}}